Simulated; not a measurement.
{"formula": "SrMnSn", "space_group": "P4/nmm", "property": "effective masses", "method": {"name": "r²SCAN without spin–orbit coupling or phonons, as the bare bands' conductivity masses, averaged over each edge's carriers at 300 K", "program": "The DFT code and BoltzTraP2 26.3.1", "known_error": "We have no test on magnets, whose masses depend strongly on the functional."}, "notes": ["A carrier's mass is the harmonic mean over directions.", "The distance to the next band is the least at one k-point, among the states within 0.1 eV of the edge.", "Spin–orbit coupling on its heavy atoms can change the masses markedly.", "Spin–orbit coupling splits a degenerate valence top, and can make the holes' density-of-states mass lighter.", "The moments are held in their order, which a real crystal may have lost at 300 K. Another order, even of nearly the same energy, can halve or double a heavy mass.", "The remaining notes are on the crystal's structure and ground state.", "The ground state's two gaps alone don't show whether spin–orbit coupling has inverted the bands.", "r²SCAN can choose the wrong magnetic order, or give one to a crystal that really has none."], "caution": "Some of these results are doubtful; see the notes after them.", "values": {"electron_mass_mₑ": 0.35, "electron_masses_by_direction_mₑ": {"in the ab plane": 0.25, "along c": 1.6}, "electron_density_of_states_mass_mₑ": 0.42, "effective_density_of_conduction_states_at_300_K_per_cm3": 6.9e+18, "distance_to_the_next_conduction_band_of_its_spin_eV": 0.0, "hole_mass_mₑ": 0.34, "hole_masses_by_direction_mₑ": {"in the ab plane": 0.23, "along c": 10}, "hole_density_of_states_mass_mₑ": 1.2, "effective_density_of_valence_states_at_300_K_per_cm3": 3.3e+19, "distance_to_the_next_valence_band_of_its_spin_eV": 0.0}, "structure": {"origin_choice": 2, "cell": {"a": 4.675, "c": 7.704}, "sites": [["Sr", "2c", 0.25, 0.25, 0.3255], ["Mn", "2a", 0.75, 0.25, 0], ["Sn", "2c", 0.25, 0.25, 0.7891]], "relaxed_in": "r²SCAN", "starting_structure": "a measured one from the Crystallography Open Database"}, "ground_state": {"method": "r²SCAN", "program": "dft", "energy_above_hull_meV_per_atom": 0, "magnetic_order": "antiferromagnetic"}, "notes_on_the_results": {"notes": ["Two bands of one spin meet at the valence top.", "The gap of these bands, 0.10 eV, is well under HSE06's, 0.18, so a light band's mass is probably too light.", "The real crystal may be a metal, without these band edges.", "The magnetic cell is twice as large as the crystal's primitive cell. That folds the bands, so the next band can be the same one, brought from another wavevector.", "The remaining notes are on the crystal's structure and ground state.", "Calculated moments can open a gap as narrow as this crystal's in one that is really a metal, as r²SCAN's do in TaSe₂, though a real gap may also be wider."]}, "run_times": {"this_property": ["r²SCAN single point with band energies, 6 runs (12 atoms, 128 k-points, spin-polarised): from 11 s (bands at 30 k-points) to 28 s (bands at 320 k-points) on 16 vCPUs (AMD EPYC), summing to 2.1 min.", "BoltzTraP2, band interpolation and Boltzmann transport (12 atoms, 16 bands, 507 irreducible k-points): 22 s on 4 vCPUs (Intel Xeon).", "Together these used 35 vCPU-minutes."]}}